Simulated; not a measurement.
{"formula": "MgAg5Al2", "space_group": "I4/mmm", "property": "orbital make-up of the electronic states", "method": {"name": "r²SCAN, with Löwdin's projections of the states", "program": "our DFT code", "known_error": "In our tests on 61 crystals, our DFT code and VASP agreed within 0.05 eV on a centre and 1 point on a share nine times in ten, but another choice of orbitals often changes a share by 10 to 60% of itself, and typically moves a centre by 0.1 eV, or by 0.3 for an early metal's d and 0.7 for a metal's p."}, "notes": ["Our DFT code projects the states on free atoms' orbitals, made orthogonal by Löwdin's method, and our own script averages over energy, so counts and shares are approximate.", "A shell's centre is the mean energy of the middle 80% of its filled states, over all its element's atoms, and its marks are the means around their 10% and 90% points. Its count includes its share of the bonds, so a formally empty shell has one too.", "Energies are from the Fermi level, and states are counted down to −12 eV, or −17 for Al 3p. A shell may have gaps between its marks, so its centre is a mean and needn't be a level. Weight in a distant band can pull a mark far out, and the centre too.", "Densities of states are of both spins, and are converged to about 5%, except beside narrow peaks and in dips. Those at the Fermi level are averaged over about 0.1 eV, so beside a steep edge they take in its tail."], "caution": "Some of these results are doubtful; see the notes after them.", "values": {"filled_shells": {"Ag 4d": {"electrons_per_atom": 9.8, "centre_eV": -5.53, "lower_mark_eV": -6.6, "upper_mark_eV": -4.1}, "Al 3p": {"electrons_per_atom": 2.8, "centre_eV": -3.56, "lower_mark_eV": -7.1, "upper_mark_eV": -0.7}}, "states_at_the_fermi_level_per_eV_per_atom": 0.21, "mean_states_per_eV_per_atom_in_ranges_from_the_fermi_level": {"−1.5 to 0 eV": 0.28, "−0.3 to 0 eV": 0.24, "0 to 0.3 eV": 0.2, "0 to 1.5 eV": 0.22}, "shares_at_the_fermi_level_percent": {"Al 3p": 41, "Ag 4d": 10, "the rest": 49}, "states_at_the_fermi_level_per_eV_per_atom_of_its_element": {"Ag 4d": 0.035, "Al 3p": 0.35}}, "structure": {"cell": {"a": 6.517, "c": 6.311}, "sites": [["Mg", "2a", 0, 0, 0], ["Ag", "2b", 0, 0, 0.5], ["Ag", "8f", 0.25, 0.25, 0.25], ["Al", "4c", 0, 0.5, 0]], "relaxed_in": "r²SCAN", "starting_structure": "a calculated one from the Alexandria database"}, "ground_state": {"method": "r²SCAN", "program": "our DFT code", "energy_above_hull_meV_per_atom": 34, "magnetic_order": "none"}, "notes_on_the_results": {"notes": ["Within 1.5 eV of the Fermi level the density of states, per eV and atom and averaged over about 0.1 eV, is highest (0.35) at the upper end of that range. Within 1.5 eV of the Fermi level it is lowest (0.18) at +0.80 eV.", "The rest of the states lies in shells that aren't named, such as most elements' outer s, or in no orbital, as between the atoms. At the Fermi level it is so large that the named shells are a poor description. Most metals' empty p shells aren't projected on, so their neighbours' counts and shares take in part of that weight."]}, "run_times": {"this_property": ["Our DFT code, r²SCAN single point with density of states (8 atoms, 8×8×8 k-mesh, 15×15×15 k-mesh for the density of states): 16 s on 16 vCPUs (AMD EPYC)."]}}